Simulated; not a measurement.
{"formula": "C23H38N2O", "space_group": "C2", "property": "Bader charges", "method": {"name": "r²SCAN+rVV10, with Bader's analysis of the density", "program": "our DFT code", "known_error": "In our tests on over 100 crystals, our DFT code's and VASP's mean charges of an element differed by 0.01 e in the median, and by about 0.3 e at most, in perchlorates, where our DFT code's match a calculation with all the electrons."}, "notes": ["Sites are numbered by element in the order of the structure's list, and are given only where an element's atoms differ by 0.05 e or more.", "A Bader charge is not an oxidation state: in a salt it's usually smaller, and in an alloy it also counts how the atoms share the space.", "Our own script averages the atoms' charges, and gives any maximum of the density on a bond between two like atoms of a non-metal or metalloid to those atoms.", "The remaining notes are on the crystal's structure and ground state.", "In a crystal of molecules, the gap in r²SCAN+rVV10 was typically 35 to 45% narrower than by G₀W₀ in our tests."], "structure": {"cell": {"a": 13.383, "b": 6.297, "c": 13.755, "beta": 120.89}, "sites": [["C", "2a", 0, 0, 0], ["C", "4c", 0.0035, 0.3492, 0.9462], ["C", "4c", 0.0159, 0.0343, 0.1841], ["C", "4c", 0.0352, 0.9815, 0.6793], ["C", "4c", 0.0514, 0.3398, 0.7404], ["C", "4c", 0.0551, 0.3136, 0.3812], ["C", "4c", 0.077, 0.1109, 0.789], ["C", "4c", 0.0875, 0.0792, 0.3842], ["C", "4c", 0.133, 0.0376, 0.302], ["C", "4c", 0.1896, 0.8186, 0.3236], ["C", "4c", 0.1998, 0.069, 0.8851], ["C", "4c", 0.2208, 0.2009, 0.3095], ["H", "4c", 0.0043, 0.8675, 0.8408], ["H", "4c", 0.0376, 0.8102, 0.6935], ["H", "4c", 0.0299, 0.342, 0.4441], ["H", "4c", 0.0348, 0.4514, 0.791], ["H", "4c", 0.0609, 0.456, 0.1172], ["H", "4c", 0.0852, 0.0166, 0.6385], ["H", "4c", 0.0896, 0.4009, 0.9649], ["H", "4c", 0.1265, 0.422, 0.401], ["H", "4c", 0.127, 0.3995, 0.7384], ["H", "4c", 0.1343, 0.6978, 0.3292], ["H", "4c", 0.1466, 0.0183, 0.4695], ["H", "4c", 0.1873, 0.3628, 0.2921], ["H", "4c", 0.2024, 0.7747, 0.2539], ["H", "4c", 0.2129, 0.8982, 0.9014], ["H", "4c", 0.2168, 0.1451, 0.9636], ["H", "4c", 0.201, 0.6988, 0.6059], ["H", "4c", 0.2473, 0.1631, 0.2484], ["H", "4c", 0.2654, 0.127, 0.8669], ["H", "4c", 0.2741, 0.8156, 0.4022], ["O", "2a", 0, 0.8048, 0], ["N", "4c", 0.0178, 0.1274, 0.0889]], "relaxed_in": "r²SCAN+rVV10", "starting_structure": "a measured one from the Crystallography Open Database"}, "values": {"mean_charges_e": {"C": 0.15, "H": 0.01, "O": -1.28, "N": -1.25}, "charges_of_unlike_sites_e": {"C1": 1.92, "C2": 0.38, "C3": 0.38, "C4": -0.02, "C5": -0.01, "C6": 0.0, "C7": 0.06, "C8": 0.02, "C9": 0.06, "C10": -0.02, "C11": -0.02, "C12": -0.02, "H1": 0.05, "H2": 0.0, "H3": -0.01, "H4": 0.0, "H5": 0.04, "H6": 0.0, "H7": 0.02, "H8": 0.0, "H9": 0.0, "H10": -0.01, "H11": 0.0, "H12": 0.0, "H13": 0.0, "H14": 0.0, "H15": 0.0, "H16": 0.0, "H17": 0.01, "H18": 0.02, "H19": 0.0}, "mean_basin_volumes_Å3": {"C": 7.8, "H": 6.8, "O": 18.8, "N": 11.2}}, "ground_state": {"method": "r²SCAN+rVV10", "program": "our DFT code", "energy_above_hull_meV_per_atom": 92, "magnetic_order": "none"}, "notes_on_the_results": {"notes": ["The basins leave out 4% of the cell, where the density is under 0.001 electrons per bohr³.", "The remaining notes are on the crystal's structure and ground state.", "Its volume ends 5% smaller than in the measured structure from which it began. The calculation leaves out thermal and zero-point expansion."]}, "run_times": {"this_property": ["Our DFT code, r²SCAN+rVV10 single point with Bader charges (64 atoms, 100 k-points): 38 s on 16 vCPUs (AMD EPYC)."]}}